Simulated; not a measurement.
{"formula": "Cs2TlVSe4", "space_group": "I-42m", "property": "electric field gradients and quadrupole couplings", "method": {"name": "r²SCAN+rVV10", "program": "dft", "known_error": "In our tests on 74 crystals, 83 quadrupole couplings of various elements lay typically 10% from the measured ones, and within 25% four times in five, though small ones can be far off."}, "notes": ["The gradients are for atoms at rest. Vzz is the tensor's principal value of largest size. A coupling is the size of eQVzz/h, for the isotope's tabulated quadrupole moment Q (Stone, IAEA, INDC(NDS)-0833, 2021).", "Spin–orbit coupling is left out, which can move the gradients at and beside Tl. In our tests it moved some heavy elements' by next to nothing, and Bi's in Bi₂Se₃ by over half.", "We haven't compared a gradient at Tl with measurement, so the known error doesn't cover it.", "The remaining notes are on the crystal's structure and ground state.", "The gap in r²SCAN+rVV10 is typically 20 to 30% too narrow, by our tests."], "values": {"sites": {"Cs": {"Vzz_1e21_V_per_m2": -11.3, "asymmetry": 0.67, "isotope": "133Cs", "quadrupole_coupling_size_MHz": 0.939, "highest_NQR_line_MHz": 0.192}, "Tl": {"Vzz_1e21_V_per_m2": -13.6, "asymmetry": 0.0}, "V": {"Vzz_1e21_V_per_m2": -2.94, "asymmetry": 0.0, "Vzz_axis": "along c", "isotope": "51V", "quadrupole_coupling_size_MHz": 3.69, "highest_NQR_line_MHz": 0.791}, "Se": {"Vzz_1e21_V_per_m2": 7.46, "asymmetry": 0.38}}}, "structure": {"cell": {"a": 8.472, "c": 7.696}, "sites": [["Cs", "4c", 0, 0.5, 0], ["Tl", "2a", 0, 0, 0], ["V", "2b", 0, 0, 0.5], ["Se", "8i", 0.1513, 0.1513, 0.3189]], "relaxed_in": "r²SCAN+rVV10", "starting_structure": "a calculated one from the Open Quantum Materials Database"}, "ground_state": {"method": "r²SCAN+rVV10", "program": "dft", "energy_above_hull_meV_per_atom": 33, "magnetic_order": "none"}, "notes_on_the_results": {"notes": ["By Löwdin's projections, V's d orbitals hold 3.72 electrons, and dxy + dx²−y² − (dxz + dyz)/2 − dz² is −0.10, with z along the axis of Vzz. These counts move charge from anions to cations, so they compare only between sites with like neighbours, and to about 0.03 electron. A positive imbalance makes Vzz more positive, but uneven p orbitals, which aren't counted, often outweigh it."]}, "run_times": {"this_property": ["r²SCAN+rVV10 single point with electric field gradients (8 atoms, 192 k-points): 45 s on 4 vCPUs (Intel Xeon).", "r²SCAN+rVV10 single point (8 atoms, 192 k-points): 69 s on 4 vCPUs (Intel Xeon).", "Together these used 7.6 vCPU-minutes."]}}